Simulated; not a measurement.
{"series": "Crystals of Ti with 2 ligands bound by 1 Cl, 2 ligands bound by 2 N", "what_changes": "the ligands, or the crystal's form", "about": "These values are gathered from the members' own records, and the series may have further members that aren't given here. A pair of members is compared in the methods that have both. The methods disagree on it if two put it in opposite orders, each by more than any stated margin, and it's otherwise too close to tell if one is within that margin. Signs are counted likewise. A percentage is null where the mean size is within the margin. Agreement between methods doesn't show that they're right.", "quantities": [{"quantity": "the static energy of sublimation, in kJ/mol", "methods_and_checks": ["Plane-wave PAW DFT in VASP 6.6.1, at 520 eV, without spin–orbit coupling. rev-vdW-DF2 relaxed the crystal, with its cell and in its starting symmetry unless a mode at Γ proved clearly unstable, and the free molecule. r²SCAN-D4, r²SCAN+rVV10 and, in all but the dearest crystals, PBE0-D4 are single points on those structures. The compound is taken to stay this crystal and to evaporate whole: melting, other crystal forms, the loss of a ligand and decomposition weren't calculated, so a value doesn't show that it can be sublimed. In a check against measurements, rev-vdW-DF2 met our marks for enthalpies and temperatures, but missed our mark for changes between like compounds. They're mostly halides, carbonyls, cyclopentadienyls and β-diketonates, with no amide or alkoxide. Some vibrations, single points and gases' shapes were redone after its first scores. On 69 measured crystals the enthalpy's mean error was 13% in rev-vdW-DF2, 13% in r²SCAN-D4, 19% in r²SCAN+rVV10 and 11% in PBE0-D4, with biases of +8%, +3%, +17% and +3%. Part of that is the measurements', as two of one compound differ by 13% on average, in the 39 that have several. In rev-vdW-DF2 the change between 92 like pairs was off by 14 kJ/mol (81% of its mean size), with the right sign in 40 of the 53 changes of 10 kJ/mol or more. On 29, the kelvins at which a measured pressure is reached were off by 8%, 12%, 8% and 12%, in that order of methods, and the pressures by a mean 1.0, 1.6, 1.0 and 1.7 powers of ten. For the 16 metal-organics, hypothetical packings included, log10 of the calculated pressure over the measured one averaged +1.2, +1.9, +0.1 and +2.4, and 9 M(acac)3's entropies of sublimation were 12 to 20% too high, which r²SCAN+rVV10's high enthalpies offset. Hypothetical packings were off by 24% in 25 enthalpies and 15% in 6 temperatures, in rev-vdW-DF2. The worst temperature, ZrBr4's, was off by -44%."], "members": [{"member": "Ti(iPr-amd)2Cl2 (iPr-amd is CC(C)N=C(C)[N-]C(C)C) in P2_1/c, hypothetical, packed as its analogue in COD 4081121", "note": "The crystal wasn't fully relaxed, and has a force of 0.08 eV/Å.", "rev-vdW-DF2": 137.0, "r²SCAN-D4": 118.4, "r²SCAN+rVV10": 140.7, "PBE0-D4": 112.0}, {"member": "Ti(C9H20N3)2Cl2 (C9H20N3 is CCN=C([N-]C(C)(C)C)N(C)C) in P2_1/c, hypothetical, packed as its analogue in COD 4079686", "rev-vdW-DF2": 163.4, "r²SCAN-D4": 146.4, "r²SCAN+rVV10": 171.8, "PBE0-D4": 135.5}, {"member": "Ti(C11H23N2)2Cl2 (C11H23N2 is CCCCC(=NC(C)C)[N-]C(C)C) in Pccn, COD 4081123", "rev-vdW-DF2": 168.0, "r²SCAN-D4": 143.6, "r²SCAN+rVV10": 169.7, "PBE0-D4": 137.3}, {"member": "Ti(C12H24N3)2Cl2 (C12H24N3 is CC(C)N=C([N-]C(C)C)N1CCCCC1) in P-1, COD 2228746", "rev-vdW-DF2": 178.7, "r²SCAN-D4": 155.5, "r²SCAN+rVV10": 184.6, "PBE0-D4": 144.6}], "agreement": {"margin": 2.0, "all methods": {"on_each_member's_sign": {"agree": 4, "disagree": 0}, "on_each_pair's_order": {"agree": 5, "disagree": 1}}, "r²SCAN-D4 against rev-vdW-DF2": {"on_each_member's_sign": {"agree": 4, "disagree": 0}, "on_each_pair's_order": {"agree": 5, "disagree": 1}, "mean_difference": -20.8, "mean_absolute_difference_as_percent_of_the_mean_size": 12.9, "mean_absolute_difference_in_changes_between_members_as_percent_of_their_mean_size": 20.7}, "r²SCAN+rVV10 against rev-vdW-DF2": {"on_each_member's_sign": {"agree": 4, "disagree": 0}, "on_each_pair's_order": {"agree": 5, "disagree": 1}, "mean_difference": 4.92, "mean_absolute_difference_as_percent_of_the_mean_size": 3.0, "mean_absolute_difference_in_changes_between_members_as_percent_of_their_mean_size": 17.2}, "PBE0-D4 against rev-vdW-DF2": {"on_each_member's_sign": {"agree": 4, "disagree": 0}, "on_each_pair's_order": {"agree": 5, "disagree": 0, "too_close_to_tell": 1}, "mean_difference": -29.4, "mean_absolute_difference_as_percent_of_the_mean_size": 18.2, "mean_absolute_difference_in_changes_between_members_as_percent_of_their_mean_size": 23.2}}}]}